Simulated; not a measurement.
{"formula": "Cu2CdGeTe2Se2", "space_group": "C2", "property": "quasiparticle band gap", "method": {"name": "G₀W₀ from HSE06 with the DFT code's correction for the incomplete basis, without phonons or spin–orbit coupling, but for the values that name the coupling", "program": "The DFT code, with the basis correction from", "known_error": "In our tests on 40 compounds of Cu, G₀W₀ from HSE06 with the basis correction and the self-energy's diagonal alone missed 27 measured band gaps by 0.2 eV on average (by 5% in the median) and by 0.9 at worst, and was too wide in 20 and too narrow in 7. It lay from 0.15 eV above to 0.96 eV above the 13 measured optical gaps, which excitons can lower, and differed from them by 14% in the median. Spin–orbit coupling was included in 1 of those tests."}, "notes": ["For the gap with spin–orbit coupling, each band edge is moved as the coupling moves it in r²SCAN.", "Coordinates of k are in the reciprocal axes of the conventional cell.", "The remaining notes are on the crystal's structure and ground state.", "The ground state's two gaps alone don't show whether spin–orbit coupling has inverted the bands."], "structure": {"cell": {"a": 12.835, "b": 5.953, "c": 5.943, "beta": 116.65}, "sites": [["Cu", "4c", 0.2498, 0, 0.2764], ["Cd", "2a", 0, 0.4912, 0], ["Ge", "2b", 0, 0.0285, 0.5], ["Te", "4c", 0.1401, 0.7749, 0.8708], ["Se", "4c", 0.1336, 0.2421, 0.3976]], "relaxed_in": "r²SCAN+rVV10", "starting_structure": "a calculated one from the Open Quantum Materials Database"}, "values": {"band_gap_eV": 1.0, "gap_type": "direct", "valence_top_at": "Γ", "conduction_bottom_at": "Γ", "least_direct_gap_eV": 1.0, "numerical_error_eV": 0.25, "quasiparticle_weight_at_valence_top": 0.75, "quasiparticle_weight_at_conduction_bottom": 0.78, "gap_between_the_same_states_in_HSE06_eV": 0.79, "gap_between_the_same_states_with_bare_exchange_eV": 6.6, "band_gap_with_spin_orbit_eV": 0.95, "valence_top_with_spin_orbit_at": "near k = (0.01, 0, 0.01)", "conduction_bottom_with_spin_orbit_at": "near k = (0.01, 0, 0.01)", "least_direct_gap_with_spin_orbit_eV": 0.95}, "ground_state": {"method": "r²SCAN+rVV10", "program": "dft", "energy_above_hull_meV_per_atom": 21, "band_gap_eV": 0.18, "band_gap_with_spin_orbit_eV": 0.11, "magnetic_order": "none"}, "notes_on_the_results": {"notes": ["On 64 k-points, with the screening and the empty bands cut off at 100 eV, G₀W₀'s gap is an unconverged 0.73 eV between the final edge states. Extrapolating the mesh, from 32 and 64 points, changes that by +0.04 eV. The DFT code's own correction for the incomplete basis, taken from two further runs on that finer mesh, one without it and one with it and with the program's own choice of bands and screening cutoff, changes it by +0.23 eV. The numerical error is about ±0.25 eV, mostly from the basis. The basis's share of that error isn't measured for this crystal, but is taken as 40% of the correction, and at least 0.25 eV.", "The compact d levels of Cu converge very slowly with the basis in GW, so where they form a band edge, the gap rests on the DFT code's correction for that basis, and may be off by a few tenths of an eV.", "With the coupling, r²SCAN's least direct gap is 0.12 eV. Its bands are taken not to be inverted, since the states on the gap's two sides don't exchange their weights on the elements.", "As is usual, this G₀W₀ takes only the self-energy's diagonal, and linearises the quasiparticle equation. The weights Z are from the runs without the basis correction.", "The DFT code gives the quasiparticle levels and their correction for the basis, and our own scripts extrapolate them in k-points and interpolate them onto a denser mesh of k-points."]}, "run_times": {"this_property": ["G₀W₀@HSE06 quasiparticle energies with their ground state (8 atoms, 32 k-points, 529 bands, 100 eV screening cutoff): 46 s on 16 vCPUs (AMD EPYC).", "G₀W₀@HSE06 quasiparticle energies with their ground state (8 atoms, 4×4×4 k-mesh, 529 bands, 100 eV screening cutoff): 58 s on 60 vCPUs (AMD EPYC).", "r²SCAN+rVV10 single point with band energies, 2 runs (8 atoms, 135 k-points): 21 s (bands at 2 k-points) and 22 s (bands at 21 k-points) on 4 vCPUs (AMD EPYC).", "G₀W₀@HSE06 quasiparticle energies without the basis correction, with their ground state (8 atoms, 4×4×4 k-mesh, 529 bands, 100 eV screening cutoff): 25 min on 4 vCPUs (Intel Xeon).", "G₀W₀@HSE06 quasiparticle energies with the basis correction, with their ground state (8 atoms, 4×4×4 k-mesh, 343 bands, 100 eV screening cutoff): 16 min on 4 vCPUs (Intel Xeon).", "r²SCAN single point, 2 runs (8 atoms): 12 s (48 k-points) and 20 s (200 k-points) on 4 vCPUs (AMD EPYC).", "r²SCAN single point with band energies (8 atoms, 135 k-points, bands at 179 k-points): 12 s on 16 vCPUs (Intel Xeon).", "r²SCAN single point with band energies (8 atoms, 135 k-points, bands at 5 k-points): 14 s on 4 vCPUs (AMD EPYC).", "r²SCAN+SOC single point with band energies, 2 runs (8 atoms, 75 k-points): 17 s (bands at 7 k-points) and 36 s (with a search for the band edges over many further k-points) on 16 vCPUs (AMD EPYC).", "r²SCAN single point with band energies, 2 runs (8 atoms): 16 s (75 k-points, bands at 7 k-points) and 21 s (135 k-points, bands at 2 k-points) on 4 vCPUs (AMD EPYC).", "Together these used 4.3 vCPU-hours."]}}